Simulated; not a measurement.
{"series": "Crystals of M(C13H15)(C7H7) (C13H15 is CC(C)(C)[c-]1ccc2ccccc21; C7H7 is C1=CC=C[CH-]C=C1)", "what_changes": "the metal M, or the crystal's form", "about": "These values are gathered from the members' own records, and the series may have further members that aren't given here. A pair of members is compared in the methods that have both. The methods disagree on it if two put it in opposite orders, each by more than any stated margin, and it's otherwise too close to tell if one is within that margin. Signs are counted likewise. A percentage is null where the mean size is within the margin. Agreement between methods doesn't show that they're right.", "quantities": [{"quantity": "the static energy of sublimation, in kJ/mol", "methods_and_checks": ["Plane-wave PAW DFT in VASP 6.6.1, at 520 eV, without spin–orbit coupling. rev-vdW-DF2 relaxed the crystal, with its cell and in its starting symmetry unless a mode at Γ proved clearly unstable, and the free molecule. r²SCAN-D4, r²SCAN+rVV10 and, in all but the dearest crystals, PBE0-D4 are single points on those structures. The compound is taken to stay this crystal and to evaporate whole: melting, other crystal forms, the loss of a ligand and decomposition weren't calculated, so a value doesn't show that it can be sublimed. In a check against measurements, rev-vdW-DF2 met our marks for enthalpies and temperatures, but missed our mark for changes between like compounds. They're mostly halides, carbonyls, cyclopentadienyls and β-diketonates, with no amide or alkoxide. Some vibrations, single points and gases' shapes were redone after its first scores. On 69 measured crystals the enthalpy's mean error was 13% in rev-vdW-DF2, 13% in r²SCAN-D4, 19% in r²SCAN+rVV10 and 11% in PBE0-D4, with biases of +8%, +3%, +17% and +3%. Part of that is the measurements', as two of one compound differ by 13% on average, in the 39 that have several. In rev-vdW-DF2 the change between 92 like pairs was off by 14 kJ/mol (81% of its mean size), with the right sign in 40 of the 53 changes of 10 kJ/mol or more. On 29, the kelvins at which a measured pressure is reached were off by 8%, 12%, 8% and 12%, in that order of methods, and the pressures by a mean 1.0, 1.6, 1.0 and 1.7 powers of ten. For the 16 metal-organics, hypothetical packings included, log10 of the calculated pressure over the measured one averaged +1.2, +1.9, +0.1 and +2.4, and 9 M(acac)3's entropies of sublimation were 12 to 20% too high, which r²SCAN+rVV10's high enthalpies offset. Hypothetical packings were off by 24% in 25 enthalpies and 15% in 6 temperatures, in rev-vdW-DF2. The worst temperature, ZrBr4's, was off by -44%."], "members": [{"member": "Ti(C13H15)(C7H7) in P2_1/c, hypothetical, packed as its analogue in COD 7032574", "rev-vdW-DF2": 129.0, "r²SCAN-D4": 115.5, "r²SCAN+rVV10": 135.0, "PBE0-D4": 110.8}, {"member": "Zr(C13H15)(C7H7) in P2_1/c, COD 7032574", "rev-vdW-DF2": 131.2, "r²SCAN-D4": 117.1, "r²SCAN+rVV10": 137.9, "PBE0-D4": 112.8}], "agreement": {"margin": 2.0, "all methods": {"on_each_member's_sign": {"agree": 2, "disagree": 0}, "on_each_pair's_order": {"agree": 0, "disagree": 0, "too_close_to_tell": 1}}, "r²SCAN-D4 against rev-vdW-DF2": {"on_each_member's_sign": {"agree": 2, "disagree": 0}, "on_each_pair's_order": {"agree": 0, "disagree": 0, "too_close_to_tell": 1}, "mean_difference": -13.8, "mean_absolute_difference_as_percent_of_the_mean_size": 10.6, "mean_absolute_difference_in_changes_between_members_as_percent_of_their_mean_size": 27.3}, "r²SCAN+rVV10 against rev-vdW-DF2": {"on_each_member's_sign": {"agree": 2, "disagree": 0}, "on_each_pair's_order": {"agree": 1, "disagree": 0}, "mean_difference": 6.35, "mean_absolute_difference_as_percent_of_the_mean_size": 4.9, "mean_absolute_difference_in_changes_between_members_as_percent_of_their_mean_size": 31.8}, "PBE0-D4 against rev-vdW-DF2": {"on_each_member's_sign": {"agree": 2, "disagree": 0}, "on_each_pair's_order": {"agree": 0, "disagree": 0, "too_close_to_tell": 1}, "mean_difference": -18.3, "mean_absolute_difference_as_percent_of_the_mean_size": 14.1, "mean_absolute_difference_in_changes_between_members_as_percent_of_their_mean_size": 9.1}}}]}